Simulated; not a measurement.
{"property": "nucleation of a metal on a surface: a small cluster, flat against heaped", "metal": "Mn", "atoms": 6, "substrate": "monolayer 1T-PtSe₂", "series": ["Mn clusters on monolayer 1T-PtSe₂, by the number of atoms", "Clusters of 6 atoms on monolayer 1T-PtSe₂, by the metal", "Clusters of 6 Mn atoms, by the substrate"], "slab": "It's one free-standing layer. Its cell has 48 atoms.", "method": "Plane-wave PAW DFT, with a dipole correction, a 2×2 k-mesh and 0.03 eV of Gaussian smearing, from which the energies are extrapolated to none. r²SCAN+rVV10 (cutoff 570 eV) chose the structures. PBEsol (420 eV) and rev-vdW-DF2 (420 eV) relaxed those again wherever they give a value, with no wider search. Each of these has its own lattice constant. HSE06+D3(BJ) (420 eV) gives single points on r²SCAN+rVV10's structures. In the DFT code each final energy had a search for lower electronic states with collinear spins, which doesn't try every magnetic order. There is no spin–orbit, zero-point or thermal term, and no vibrations were calculated. The free atom is in each method's lowest state, which needn't be the real atom's.", "search": "The learned potentials PET-MAD-S v1.6.0 and PET-OMat-S v1.0.0 (with D3) and a third one relaxed 490 random, grown and altered starts, and any that split or came within 4.3 Å of its periodic image was dropped. r²SCAN+rVV10 at 450 eV on a 1×1 k-mesh shifted off Γ began to relax 27 of their low structures, and went on with 7, of which 3 had the full settings. A potential also chose some of the relaxations' steps, but every structure here ends on DFT's own forces (at most 0.06 eV/Å, or 0.08 in the other relaxed methods). In PBEsol the lone adatom is a lower one, at another site or spin than the one that is printed, from a separate search for its diffusion in the same cell. The clusters had no such search, so that is left out of the agreement on the binding's sign.", "definitions": "A cluster is heaped if an atom sits on top of others, or stands over 1.2 Å above one and clearly further from the slab, so an upright one counts. Any other is called flat, and can be tilted, puckered or even three-dimensional. Either may be a saddle. One under which a bond of the slab has parted counts apart, as reacted. Reactions, alloying and defects weren't searched for. But for their difference, the energies are of the lower of flat and heaped, and a positive binding is a gain.", "known_errors": "This method missed our own marks against measurements. In r²SCAN+rVV10, dimers' binding on metals had a median error of 47% (0.09 eV; always guessing the measured median gives 34%), too strong in 6 of 14, with the right sign in 10 of 11 changes over 0.1 eV. Lone atoms' binding, nearly all on metals, had a median error of 26% (0.53 eV; always guessing the measured median gives 15%), too strong in 21 of 26, with the right sign in 48 of 62 changes over 0.1 eV. Whether the flat cluster of six is the lower gave the observed wetting in 50 of 59 pairs, and wrongly said 'wets' in 9 and 'does not wet' in 0, while guessing that metals alone are wetted gets 50. No nitride, silica or passivated face was among these. A search of twice the effort from another seed, on 25 random pairs of this sort, ended over 0.1 eV lower for 8 of 129 structures and as much higher for 1 (by at most 1.2 eV, or 11% of that one's binding against free atoms). It found 6 forms that the first hadn't, and missed 3. With a denser mesh (and a metal one layer thicker) or a wider sheet, the binding per atom of 12 clusters of four against free atoms moved by at most 0.09 eV (2%). Heaped less flat moved by at most 0.11 eV (10% of its mean size), but for one case whose new search missed the lowest heap, by 2.0 eV.", "doubts": ["Some of these results are doubtful; see the notes after them."], "note": "Its flat form's atoms differ in height by 1.9 Å, so that form isn't a level layer.", "energies_eV": {"heaped less flat, for the whole cluster (positive if flat is lower)": {"r²SCAN+rVV10": -0.58, "HSE06+D3(BJ)": -0.34}, "binding per atom, against lone adatoms": {"r²SCAN+rVV10": 0.49, "PBEsol": 0.3, "rev-vdW-DF2": 0.54, "HSE06+D3(BJ)": 0.55}, "binding of the last atom, against a lone adatom": {"r²SCAN+rVV10": 0.79, "PBEsol": 0.93, "rev-vdW-DF2": 1.05}, "binding per atom, against free atoms": {"r²SCAN+rVV10": 2.19, "PBEsol": 2.68, "rev-vdW-DF2": 2.22, "HSE06+D3(BJ)": 1.87}, "binding against two clusters, of 4 and 2 atoms": {"r²SCAN+rVV10": 0.68, "HSE06+D3(BJ)": 0.77}, "binding against two clusters, of 3 and 3 atoms": {"r²SCAN+rVV10": 2.7}}, "agreement_on_the_sign": {"heaped less flat, for the whole cluster (positive if flat is lower)": "all 2 methods agree", "binding per atom, against lone adatoms": "all 3 methods agree"}, "changes_of_form": ["In PBEsol the flat cluster reacted with the surface.", "In rev-vdW-DF2 the flat cluster reacted with the surface.", "The methods' values for the flat cluster are of unlike magnetic states, whose atoms' moments sum to 8.4 μB in r²SCAN+rVV10, 3.3 μB in PBEsol, 2.3 μB in rev-vdW-DF2 and 9.0 μB in HSE06+D3(BJ)."], "reacted_over_the_lowest_intact_in_r²SCAN+rVV10_eV": -9.24, "structures_in_r²SCAN+rVV10": {"surface_cell_ang": [[14.74, 0.0], [7.37, 12.76]], "flat": {"shape": "three-dimensional", "raised_atoms": 0, "distances_between_neighbours_ang": [2.59, 2.63, 2.64, 2.73, 2.78, 2.79, 2.95, 2.96, 3.05], "each_atom's_nearest_in_the_slab_ang": ["Se 2.47", "Se 2.92", "Se 2.53, Se 2.58, Se 2.60, Pt 2.81", "Se 2.51, Se 2.70", "Se 2.55, Se 2.57, Se 2.60, Pt 2.90", "Se 2.47, Se 2.53, Se 2.54"], "heights_over_the_clean_slab's_highest_atom_but_H_ang": [2.24, 3.18, 1.44, 2.16, 1.5, 1.29], "largest_move_of_a_slab_atom_but_H_ang": 0.41, "bader_charge_e": 3.04, "atoms'_Hirshfeld_moments_muB": [4.5, 4.6, -4.4, -4.3, -4.4, -4.4], "moment_of_the_cell_muB": -8.9, "work_function_eV": 3.99, "binding_within_the_cluster_lifted_off_and_frozen_eV": 5.91, "binding_of_that_frozen_cluster_to_the_slab_eV": 6.66, "distance_to_its_periodic_image_ang": 9.1, "atoms_from_its_middle_ang": ["Mn 1.41 0.79 0.27", "Mn -0.13 -1.33 1.21", "Mn 1.91 -1.82 -0.53", "Mn -1.18 0.86 0.20", "Mn -2.10 -1.88 -0.47", "Mn 0.10 3.37 -0.68"], "nearest_slab_atoms_ang": ["Se 2.04 2.20 -1.65", "Se -1.97 2.31 -1.70", "Se -0.10 -0.78 -1.66", "Se 0.05 5.61 -1.87", "Se -3.79 -0.81 -2.05", "Se 3.79 -0.84 -2.00", "Se -1.89 -4.00 -1.95", "Se 1.91 -4.01 -1.93", "Pt 1.93 -1.91 -3.34", "Pt -1.89 -1.88 -3.36", "Pt 0.01 1.33 -3.08", "Pt -1.82 4.52 -3.19", "Pt 1.87 4.55 -3.28"]}, "heaped": {"shape": "three-dimensional", "raised_atoms": 1, "distances_between_neighbours_ang": [2.57, 2.64, 2.65, 2.67, 2.68, 2.69, 2.69, 2.93, 2.96], "each_atom's_nearest_in_the_slab_ang": ["Se 2.52, Se 2.53, Se 2.63, Pt 2.86", "Se 2.58, Se 2.64", "Se 2.47, Se 2.49, Se 2.68", "Se 2.56, Se 2.61", "Se 2.52, Se 2.57, Se 2.63", "Se 2.72"], "heights_over_the_clean_slab's_highest_atom_but_H_ang": [1.43, 1.83, 1.53, 1.8, 1.53, 2.88], "largest_move_of_a_slab_atom_but_H_ang": 0.26, "bader_charge_e": 3.06, "atoms'_Hirshfeld_moments_muB": [4.3, -4.5, 4.1, -4.5, 4.4, -4.5], "moment_of_the_cell_muB": -1.0, "work_function_eV": 4.04, "binding_within_the_cluster_lifted_off_and_frozen_eV": 6.37, "binding_of_that_frozen_cluster_to_the_slab_eV": 6.78, "distance_to_its_periodic_image_ang": 9.8, "atoms_from_its_middle_ang": ["Mn 1.75 -1.66 -0.40", "Mn 2.49 0.89 -0.01", "Mn 0.02 1.88 -0.30", "Mn -2.45 0.90 -0.03", "Mn -1.81 -1.70 -0.30", "Mn 0.00 -0.31 1.05"], "nearest_slab_atoms_ang": ["Se 1.83 2.78 -1.73", "Se -1.81 2.80 -1.70", "Se 1.90 -3.73 -1.84", "Se -1.86 -3.71 -1.82", "Se -0.05 -0.42 -1.68", "Se -3.72 -0.57 -1.70", "Se 3.73 -0.56 -1.75", "Pt 1.94 -1.62 -3.26", "Pt 0.00 1.68 -3.21", "Pt -1.90 -1.59 -3.22"]}, "reacted": {"shape": "three-dimensional", "distances_between_neighbours_ang": [2.63, 2.72, 2.92, 2.95, 2.96, 3.18], "each_atom's_nearest_in_the_slab_ang": ["Se 2.45, Se 2.52, Se 2.55, Pt 2.60, Pt 2.77", "Se 2.45, Se 2.64, Pt 2.69, Pt 2.73", "Se 2.41, Se 2.50, Pt 2.59, Se 2.62, Pt 2.67, Pt 2.75", "Se 2.45, Pt 2.60, Se 2.61, Se 2.67, Se 2.72", "Se 2.41, Pt 2.48, Pt 2.58, Pt 2.65", "Se 2.42, Se 2.46, Se 2.48"], "heights_over_the_clean_slab's_highest_atom_but_H_ang": [0.71, -0.71, -0.87, -0.77, 0.15, 1.7], "slab_bonds_parted": {"Pt–Se": 11}, "largest_move_of_a_slab_atom_but_H_ang": 2.46, "bader_charge_e": 6.28, "atoms'_Hirshfeld_moments_muB": [-3.9, -4.1, 4.0, -4.1, -3.9, 4.3], "moment_of_the_cell_muB": -6.0, "highest_filled_and_lowest_empty_level_on_the_mesh_from_the_vacuum_eV": [-5.29, -4.95], "distance_to_its_periodic_image_ang": 4.8, "atoms_from_its_middle_ang": ["Mn -1.82 1.55 0.67", "Mn 0.17 -0.10 -0.75", "Mn 2.93 -1.06 -0.90", "Mn 5.51 -0.19 -0.80", "Mn -4.57 0.64 0.11", "Mn -2.22 -0.85 1.66"], "nearest_slab_atoms_ang": ["Se 3.45 0.94 0.35", "Se -3.67 0.98 2.33", "Se -0.01 0.24 1.67", "Se 7.35 0.90 0.39", "Se -2.49 -2.61 -0.06", "Pt -6.21 -0.40 -1.42", "Se 1.23 -2.67 -0.02", "Se -2.46 3.93 0.11", "Pt -4.27 2.82 -1.24", "Pt 1.60 -0.36 -3.01", "Pt 4.30 -0.38 -3.09", "Pt -0.59 2.79 -1.25", "Se 4.82 -2.67 -0.06", "Se -0.68 -1.46 -2.84", "Pt -2.51 -0.36 -1.20", "Se 6.58 -1.46 -2.96", "Pt 3.01 -3.73 -1.57", "Se 4.94 1.95 -2.75", "Se 2.95 -2.26 -3.65", "Se 1.26 1.98 -2.70", "Se -2.45 1.70 -2.48", "Se -6.06 1.77 -2.59", "Pt 6.83 2.80 -1.23"]}}, "states_in_HSE06+D3(BJ)": {"flat": {"moment_of_the_cell_muB": -10.0, "highest_filled_and_lowest_empty_level_on_the_mesh_from_the_vacuum_eV": [-3.83, -3.72]}, "heaped": {"moment_of_the_cell_muB": 0.0, "work_function_eV": 3.85}, "clean slab": {"band_edges_from_the_vacuum_on_a_3x3_mesh_through_Gamma_eV": [-6.08, -4.12]}, "D3's_part_of_heaped_less_flat_which_can_jump_with_coordination_eV": -0.14}, "lone_adatom": {"binding_against_the_free_atom_eV": {"r²SCAN+rVV10": 1.7, "PBEsol": 2.38, "rev-vdW-DF2": 1.67, "HSE06+D3(BJ)": 1.32}, "in_r²SCAN+rVV10": {"each_atom's_nearest_in_the_slab_ang": ["Se 2.47, Se 2.47, Se 2.47"], "heights_over_the_clean_slab's_highest_atom_but_H_ang": [1.33], "largest_move_of_a_slab_atom_but_H_ang": 0.19, "bader_charge_e": 0.9, "atoms'_Hirshfeld_moments_muB": [4.6], "moment_of_the_cell_muB": 5.0, "highest_filled_and_lowest_empty_level_on_the_mesh_from_the_vacuum_eV": [-4.45, -4.17]}}, "free_atom's_unpaired_electrons": {"r²SCAN+rVV10": 5.0, "PBEsol": 5.0, "rev-vdW-DF2": 5.0, "HSE06+D3(BJ)": 5.0}, "clean_slab_in_r²SCAN+rVV10": {"band_edges_from_the_vacuum_on_a_3x3_mesh_through_Gamma_eV": [-5.95, -4.36]}, "other_runs": "Those of the lone adatom, the clean slab and the other references are in this pair's record of two atoms, and each smaller cluster's in its own.", "notes_on_the_results": {"doubts": ["With 1, 2, 3, 4, 5 and 6 Mn a reacted structure lies lower in r²SCAN+rVV10, so the intact ones that the energies use are only metastable.", "The program questioned the state or energy of the heaped cluster in HSE06+D3(BJ) (changed_filling, dispersion_reference_change)."]}, "run_times": ["relaxations with a learned potential, and not DFT, 5 runs (54 atoms): 1 to 40 s each on one shared H100.", "search for a cluster's structures on the learned potential PET-MAD-S v1.6.0 (54 atoms): 454 s on 8 vCPUs (AMD EPYC).", "search for a cluster's structures on the learned potential PET-OMat-S v1.0.0 (54 atoms): 311 s on 8 vCPUs (Intel Xeon).", "r²SCAN+rVV10 points of a first look at a cluster, in the DFT code, 13 runs (54 atoms): 14 to 27 s each on one H100.", "r²SCAN+rVV10 points of a first look at a cluster (first steps chosen on PET-MAD-S v1.6.0, corrected to them), in the DFT code, 6 runs (54 atoms): 24 to 37 s each on one H100.", "r²SCAN+rVV10 points of a first look at a cluster (first steps chosen on PET-OMat-S v1.0.0, corrected to them), in the DFT code, 8 runs (54 atoms): 19 to 38 s each on one H100.", "r²SCAN+rVV10 points that relax a cluster (first steps chosen on PET-OMat-S v1.0.0, corrected to them), in the DFT code, 3 runs (54 atoms): 17 to 26 s each on one H100.", "r²SCAN+rVV10 points that relax a cluster (first steps chosen on PET-MAD-S v1.6.0, corrected to them), in the DFT code, 2 runs (54 atoms): 59 to 116 s each on one H100.", "r²SCAN+rVV10 points that relax a cluster, in the DFT code, 2 runs (54 atoms): 20 to 27 s each on one H100.", "r²SCAN+rVV10 points that relax a cluster, with the search for lower states, in the DFT code, 2 runs (54 atoms): 82 to 135 s each on one H100.", "r²SCAN+rVV10 points that relax a cluster, with the search for lower states (first steps chosen on PET-OMat-S v1.0.0, corrected to them), in the DFT code (54 atoms): 75 s on one H100.", "PBEsol points that relax a cluster, with the search for lower states, in the DFT code, 2 runs (54 atoms): 44 to 61 s each on one H100.", "rev-vdW-DF2 points that relax a cluster, with the search for lower states, in the DFT code, 3 runs (54 atoms): 34 to 83 s each on one H100.", "HSE06+D3(BJ) single point of a cluster on its slab, with the search for lower states, in the DFT code, 2 runs (54 atoms): 125 to 131 s each on one H100.", "r²SCAN+rVV10 single points of a cluster lifted off its slab, with the search for lower states, in the DFT code, 2 runs (6 atoms): 36 to 41 s each on one H100.", "PBEsol points that relax a cluster, with the search for lower states (first steps chosen on PET-OMat-S v1.0.0, corrected to them), in the DFT code (54 atoms): 58 s on one H100.", "rev-vdW-DF2 points that relax a cluster, with the search for lower states (first steps chosen on PET-OMat-S v1.0.0, corrected to them), in the DFT code (54 atoms): 56 s on one H100."]}